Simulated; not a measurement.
{"formula": "CoTaO4", "space_group": "P2/c", "property": "spin–orbit splittings at the band edges", "method": {"name": "r²SCAN with spin–orbit coupling", "program": "dft", "known_error": "In our tests on 11 semiconductors with no atom heavier than tellurium, r²SCAN's split-off energies were typically 5% under the measured ones (in Carrier and Wei, arXiv:cond-mat/0403409), while its gaps are usually too narrow, and its spin splittings have had only one test against measurement (Sakano et al., arXiv:1205.3005)."}, "notes": ["The bands, and so the gap, were made self-consistent with spin–orbit coupling, with no atom moved.", "The crystal has an inversion, which with time reversal keeps every level twofold, so no band's spins are split.", "Coordinates of k are in the reciprocal axes of the conventional cell.", "The remaining notes are on the crystal's structure and ground state.", "In a compound of low-spin Fe, Co or Ni without moments, the gap in r²SCAN+U can be too wide as well as too narrow."], "values": {"r²SCAN_gap_without_the_coupling_eV": 1.23, "r²SCAN_gap_with_the_coupling_eV": 1.22, "valence_top_at": "zone-boundary point k = (0.5, 0.5, 0)", "conduction_bottom_at": "near k = (0.08, 0, −0.23)", "valence_spin_splitting_meV": 0, "valence_spin_splitting_coefficient_α_eV_Å": 0, "conduction_spin_splitting_meV": 0, "conduction_spin_splitting_coefficient_α_eV_Å": 0}, "structure": {"cell": {"a": 4.483, "b": 5.458, "c": 4.928, "beta": 91.62}, "sites": [["Co", "2e", 0, 0.1404, 0.25], ["Ta", "2f", 0.5, 0.6779, 0.25], ["O", "4g", 0.2237, 0.1092, 0.9267], ["O", "4g", 0.2668, 0.3832, 0.4144]], "relaxed_in": "r²SCAN+U (U = 2.3 eV on Co)", "starting_structure": "a calculated one from the Open Quantum Materials Database"}, "ground_state": {"method": "r²SCAN+U", "program": "dft", "energy_above_hull_meV_per_atom": 60, "magnetic_order": "none"}, "notes_on_the_results": {"notes": ["Without the coupling, neither edge is a threefold level that lies clear of the other bands, so no split-off energy is given."]}, "run_times": {"this_property": ["r²SCAN single point, 2 runs (12 atoms): 8 s (72 k-points) and 20 s (336 k-points) on 4 vCPUs (AMD EPYC).", "r²SCAN single point with band energies (12 atoms, 72 k-points, bands at 167 k-points): 7 s on 16 vCPUs (AMD EPYC).", "r²SCAN single point with band energies, 2 runs (12 atoms, 72 k-points): 10 s (bands at 30 k-points) and 12 s (bands at 55 k-points) on 4 vCPUs (AMD EPYC).", "r²SCAN+SOC single point with band energies (12 atoms, 72 k-points, with a search for the band edges over many further k-points): 9 s on 16 vCPUs (AMD EPYC).", "Together these used 7.6 vCPU-minutes."]}}